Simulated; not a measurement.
{"formula": "CaAs", "space_group": "P-62m", "property": "point defect", "of": {"defect": "P on As's site", "site": ["As", "2e", 0, 0, 0.2879]}, "method": {"name": "HSE06 supercell at one k-point, with the atoms held where r²SCAN+rVV10 left them after a search in PBEsol, and corrected for its size", "program": "VASP 6.6.1, with our DFT code for the band gap and the permittivities, and pydefect 0.10.1 for the correction", "known_error": "This sort of defect wasn't checked systematically, but donors' levels deeper than 0.1 eV were 0.3 eV from measured ones on average, and anion vacancies' 0.5 eV; those tests had no host whose gap r²SCAN closes."}, "notes": ["An electron that might trap itself beside it wasn't sought. Only the nearest neighbours are listed, so longer bonds may be left out."], "caution": "The crystal's structure or ground state is in some doubt; see the notes after the results.", "values": {"host_band_gap_eV": 0.39, "stable_charges": [0], "transition_levels": []}, "structure": {"cell": {"a": 7.831, "c": 5.884}, "sites": [["Ca", "3f", 0.3156, 0, 0], ["Ca", "3g", 0.6496, 0, 0.5], ["As", "2e", 0, 0, 0.2879], ["As", "4h", "1/3", "2/3", 0.2171]], "relaxed_in": "r²SCAN+rVV10", "starting_structure": "a measured one from the Crystallography Open Database"}, "ground_state": {"method": "r²SCAN+rVV10", "program": "our DFT code", "energy_above_hull_meV_per_atom": 0, "magnetic_order": "none"}, "notes_on_the_results": {"notes": ["Charges from +2 to −4 were calculated, in a supercell of 48 atoms whose images lie 9.8 Å apart. There, at one mean-value k-point, away from Γ, VASP relaxed 23 defect structures with PBEsol, and then, with r²SCAN+rVV10, the best at each charge that the defect held. A relaxation stops, often at its first step in the second functional, once it is predicted to gain under 4 meV more in the first or 8 meV in the second, and that gain is counted. One that runs out of steps may have up to 50 meV left. The size correction (after Kumagai and Oba) uses a static permittivity of 9.9 to 18.8 by axis. That permittivity may not be converged. Of two sites it is on the one that is lowest at a charge of 0, by 0.03 eV in PBEsol. Its other charges were started only there, and on another site its levels may differ.", "VASP then ran HSE06 on five of the defect's structures and on the perfect cell, with the atoms held. Those are the states that were stable in r²SCAN or might become so, and the hybrid hasn't tested any other charge. The valence-band top is the perfect cell's highest level, moved by r²SCAN's step from its k-point to the true top, and the gap of 0.4 eV is HSE06's by our DFT code.", "The defect is neutral at every Fermi level, with no level found in the gap. No positive state was found to be stable in the gap. No negative state was found to be stable in the gap (though the crossing (0/−1) lies only 0.21 eV inside the conduction band).", "Counting from the valence-band top, the study from r²SCAN+rVV10's energies, in the same gap, has no level in the gap.", "At a charge of 0, it has 1 As at 2.34 Å and 6 Ca at 2.97 to 2.99 Å, where As had 1 As at 2.50 Å and 6 Ca at 3.01 Å.", "The remaining notes are on the crystal's structure and ground state.", "Learned potentials relaxed some other structures of this formula and put them higher, and DFT didn't calculate them, so one may still be lower.", "In r²SCAN+rVV10, a gap as narrow as this crystal's is often half the real one, or less."]}, "run_times": {"this_property": ["Our DFT code, r²SCAN single point, 2 runs (12 atoms): 14 s (36 k-points) and 25 s (441 k-points) on 4 vCPUs (AMD EPYC).", "Our DFT code, r²SCAN single point with band energies (12 atoms, 96 k-points, bands at 65 k-points): 18 s on 16 vCPUs (AMD EPYC).", "Our DFT code, r²SCAN single point with band energies, 2 runs (12 atoms, 96 k-points): 14 s (bands at 6 k-points) and 22 s (bands at 12 k-points) on 4 vCPUs (AMD EPYC).", "Our DFT code, HSE06 single point with band energies (12 atoms, 80 k-points, bands at 2 k-points): 1.9 min on 16 vCPUs (Intel Xeon).", "Our DFT code, r²SCAN single point with band energies (12 atoms, 80 k-points, bands at 4 k-points): 22 s on 4 vCPUs (Intel Xeon).", "Our DFT code, r²SCAN DFPT Γ-point phonons, permittivity and Born charges with their ground state (12 atoms, 96 k-points, 1,400-point k-mesh for the density and further k-points of its own for the field's response): 6.0 min on 16 vCPUs (Intel Xeon).", "pydefect, finite-size charge corrections, 27 runs: 2 to 3 s each on 4 vCPUs (AMD EPYC), summing to 58 s.", "Its runs, timed or not, include those on the perfect crystal, and the semilocal search for the defect's structures."]}}